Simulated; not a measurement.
{"formula": "Ba2SrSnO", "space_group": "Imma", "property": "Mössbauer parameters", "of": {"nucleus": "119Sn"}, "method": {"name": "r²SCAN+rVV10", "program": "dft", "known_error": "In our tests its isomer shifts missed 27 measured ones by 0.12 mm/s on average, and its splittings were typically a quarter off, and too large for tin(II)."}, "notes": ["The parameters are for atoms at rest. Velocities are for the γ ray of 23.87 keV. The splitting has the sign of eQVzz, for the excited level's tabulated quadrupole moment Q of −132 mb (Stone, IAEA, INDC(NDS)-0833, 2021).", "The isomer shift is against CaSnO₃ or SnO₂, from the density at the nucleus by a straight line that is fitted to the measured shifts of 27 sites. How well it ranks similar crystals hasn't been tested.", "Spin–orbit coupling is left out, which can move the gradients at and beside Sn. In our tests it moved some heavy elements' by next to nothing, and Bi's in Bi₂Se₃ by over half."], "caution": "The crystal's structure or ground state is in some doubt; see the notes after the results.", "values": {"sites": {"Sn": {"isomer_shift_mm_per_s": 1.81, "quadrupole_splitting_mm_per_s": 0.46, "Vzz_1e21_V_per_m2": -5.49, "asymmetry": 0.05, "Vzz_axis": "along b"}}}, "structure": {"cell": {"a": 7.627, "b": 10.451, "c": 7.654}, "sites": [["Ba", "8g", 0.25, 0.0105, 0.25], ["Sr", "4e", 0, 0.25, 0.9766], ["Sn", "4e", 0, 0.25, 0.5057], ["O", "4a", 0, 0, 0]], "relaxed_in": "r²SCAN+rVV10", "starting_structure": "a calculated one, made by putting other elements into a structure from the Materials Project or the Crystallography Open Database and relaxing it with the learned potential PET-OMat"}, "ground_state": {"method": "r²SCAN+rVV10", "program": "dft", "energy_above_hull_meV_per_atom": 24, "magnetic_order": "none"}, "notes_on_the_results": {"notes": ["By Löwdin's projections, Sn's valence shell holds 1.35 s and 3.21 p electrons, of which the p orbital along the axis of Vzz holds 1.08 electrons, and the two across it 1.06 each on average. These counts move charge from anions to cations, so they compare only between sites with like neighbours, and to about 0.03 electron. In our tests an imbalance of under 0.2 electron followed the gradient poorly. In a few test crystals an s electron was worth about +3.6 mm/s of shift, and a p electron −0.4.", "The remaining notes are on the crystal's structure and ground state.", "The ground state's bands, in r²SCAN+rVV10, touch or overlap only slightly, and that functional can close a real gap."]}, "run_times": {"this_property": ["r²SCAN+rVV10 single point with electric field gradients, 2 runs (10 atoms): 18 s (600 k-points) and 21 s (11×11×11 k-mesh) on 16 vCPUs (AMD EPYC).", "r²SCAN+rVV10 single point (10 atoms, 300 k-points): 13 s on 16 vCPUs (AMD EPYC).", "Together these used 14 vCPU-minutes."]}}